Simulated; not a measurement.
{"formula": "InAl3N4", "space_group": "Cm", "property": "infrared spectrum", "method": {"name": "r²SCAN, from the harmonic vibrations at Γ and the Born charges", "program": "dft", "known_error": "In our tests of r²SCAN on 200 measured infrared and Raman lines of 41 crystals, half of the frequencies were within 1.6% and nine in ten within 7%, soft ones worst, but no intensity was compared with a measurement."}, "notes": ["By symmetry, the optical modes are 14A′ + 7A″, seen in both Raman and infrared spectra.", "The lines are at their harmonic, transverse frequencies. Stability away from Γ wasn't calculated. Intensities are areas, averaged over directions and for a mole of the formula as it's written. A relative one has the largest as 100. Brackets give the direction of the field that is absorbed. Only the main shares of the kinetic energy are given. A line with no motion named may still stretch bonds.", "The remaining notes are on the crystal's structure and ground state.", "The gap in r²SCAN is typically 20 to 30% too narrow, by our tests."], "caution": "Some of these results are doubtful; see the notes after them.", "structure": {"cell": {"a": 11.774, "b": 3.202, "c": 5.575, "beta": 117.84}, "sites": [["In", "2a", 0, 0, 0], ["Al", "2a", 0.2443, 0, 0.5813], ["Al", "2a", 0.4968, 0, 0.5036], ["Al", "2a", 0.7546, 0, 0.0932], ["N", "2a", 0.2037, 0, 0.2049], ["N", "2a", 0.4232, 0, 0.734], ["N", "2a", 0.6861, 0, 0.6944], ["N", "2a", 0.9375, 0, 0.2983]], "relaxed_in": "r²SCAN", "starting_structure": "an ordered model of a disordered alloy, made by putting other elements into a structure from the Materials Project or the Crystallography Open Database and relaxing it with the learned potential PET-OMat"}, "values": {"infrared_active_lines": 21, "strongest_line_cm-1": 584, "its_intensity_km_per_mol": 1355, "total_intensity_km_per_mol": 8216, "highest_polar_longitudinal_frequency_cm-1": 851, "lines": [{"frequency_cm-1": 139, "symmetry": "A″ (∥ b)", "relative_intensity": 0, "raman_active": true, "kinetic_energy": "In 46%, Al 34%, N 20%"}, {"frequency_cm-1": 165, "symmetry": "A′ (⊥ b)", "relative_intensity": 0, "raman_active": true, "kinetic_energy": "Al 42%, In 37%, N 21%"}, {"frequency_cm-1": 184, "symmetry": "A′ (⊥ b)", "relative_intensity": 0, "raman_active": true, "kinetic_energy": "Al 43%, In 39%, N 18%"}, {"frequency_cm-1": 261, "symmetry": "A″ (∥ b)", "relative_intensity": 0, "raman_active": true, "kinetic_energy": "Al 72%, N 27%"}, {"frequency_cm-1": 276, "symmetry": "A′ (⊥ b)", "relative_intensity": 0, "raman_active": true, "kinetic_energy": "Al 73%, N 26%"}, {"frequency_cm-1": 294, "symmetry": "A″ (∥ b)", "relative_intensity": 0, "raman_active": true, "kinetic_energy": "Al 79%, N 21%"}, {"frequency_cm-1": 454, "symmetry": "A′ (⊥ b)", "relative_intensity": 20, "raman_active": true, "kinetic_energy": "Al 69%, N 18%"}, {"frequency_cm-1": 458, "symmetry": "A′ (⊥ b)", "relative_intensity": 11, "raman_active": true, "kinetic_energy": "Al 62%, N 25%"}, {"frequency_cm-1": 508, "symmetry": "A′ (⊥ b)", "relative_intensity": 2, "raman_active": true, "kinetic_energy": "Al 80%, N 19%"}, {"frequency_cm-1": 559, "symmetry": "A″ (∥ b)", "relative_intensity": 24, "raman_active": true, "kinetic_energy": "N 79%, Al 20%", "motion": "stretches Al–N"}, {"frequency_cm-1": 571, "symmetry": "A′ (⊥ b)", "relative_intensity": 52, "raman_active": true, "kinetic_energy": "N 63%, Al 37%", "motion": "stretches Al–N"}, {"frequency_cm-1": 584, "symmetry": "A′ (⊥ b)", "relative_intensity": 100, "raman_active": true, "kinetic_energy": "N 72%, Al 28%", "motion": "stretches Al–N"}, {"frequency_cm-1": 587, "symmetry": "A″ (∥ b)", "relative_intensity": 67, "raman_active": true, "kinetic_energy": "N 89%"}, {"frequency_cm-1": 605, "symmetry": "A′ (⊥ b)", "relative_intensity": 85, "raman_active": true, "kinetic_energy": "N 73%, Al 25%"}, {"frequency_cm-1": 623, "symmetry": "A″ (∥ b)", "relative_intensity": 59, "raman_active": true, "kinetic_energy": "N 70%, Al 30%", "motion": "stretches Al–N"}, {"frequency_cm-1": 637, "symmetry": "A′ (⊥ b)", "relative_intensity": 93, "raman_active": true, "kinetic_energy": "N 66%, Al 33%"}, {"frequency_cm-1": 646, "symmetry": "A′ (⊥ b)", "relative_intensity": 5, "raman_active": true, "kinetic_energy": "N 81%, Al 19%", "motion": "stretches Al–N"}, {"frequency_cm-1": 654, "symmetry": "A″ (∥ b)", "relative_intensity": 42, "raman_active": true, "kinetic_energy": "N 72%, Al 28%", "motion": "stretches Al–N"}, {"frequency_cm-1": 685, "symmetry": "A′ (⊥ b)", "relative_intensity": 7, "raman_active": true, "kinetic_energy": "N 93%", "motion": "stretches Al–N"}, {"frequency_cm-1": 722, "symmetry": "A′ (⊥ b)", "relative_intensity": 7, "raman_active": true, "kinetic_energy": "N 93%"}, {"frequency_cm-1": 742, "symmetry": "A′ (⊥ b)", "relative_intensity": 31, "raman_active": true, "kinetic_energy": "N 86%", "motion": "stretches Al–N"}]}, "ground_state": {"method": "r²SCAN", "program": "dft", "energy_above_hull_meV_per_atom": 85, "magnetic_order": "none"}, "notes_on_the_results": {"notes": ["The second strongest line, at 637 cm⁻¹, is 93% as strong as the strongest, so a small error could make them change places.", "The Born charges, as means over directions and each element's atoms, are 2.64 for In, 2.63 for Al and −2.63 for N."]}, "run_times": {"this_property": ["r²SCAN DFPT Γ-point phonons, permittivity and Born charges with their ground state (8 atoms, 160 k-points, further k-points of its own for the field's response): 17 s on 16 vCPUs (AMD EPYC)."]}}